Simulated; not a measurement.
{"step": "C6H6* → cyclo[CCHCHCHCHCH]* + H*", "abbreviations": {"C6H6": "benzene, C6H6"}, "face": "Rh(211)", "about": "Part of a network of reactions for the thermal atomic layer deposition of Rh on itself. The slab was cut from the crystal at rev-vdW-DF2's lattice (a = 3.811 Å), and is 8.4 Å thick, with its lowest 50% of atoms held. It has (111) terraces three atoms wide, between (100) steps. In rev-vdW-DF2's tests of this slab with Cl, CO and an adatom, a finer k-mesh than the energies' moved an energy of adsorption by up to 0.02 eV (1.3%), a wider cell (where the site was the same) by 0.006 eV (0.4%), and more held layers by 0.03 eV (1.7%), where the percentages are of those energies' mean size. The clean slab has no moment in rev-vdW-DF2, but r²SCAN+rVV10 has a magnetic state that is 2 meV an atom lower, which isn't used.", "method": "Plane-wave PAW DFT in our DFT code. rev-vdW-DF2 made the structures and vibrations, from starts that learned potentials proposed, and r²SCAN+rVV10, optB88-vdW and RPBE are single points on those structures. optB88-vdW is close kin to rev-vdW-DF2, so their agreement shows little, and RPBE has no dispersion, so it binds large fragments too weakly. A star marks what is adsorbed. Each fragment is alone in its cell on a clean face, where a film that grows is crowded and rough. Energies are electronic, with no zero-point energy unless they say so. The slab is Rh72, with its lowest 36 atoms held, in a cell of 1.07 nm² by 25 Å, with a dipole correction. Its k-mesh is 2×2 shifted for structures and 3×3 for energies, which are extrapolated from a Gaussian smearing of 0.2 eV. Each energy had a search for lower electronic states. rev-vdW-DF2's also tested for a magnet, and the other methods have spin only where it found one. Wavenumbers are with the slab held still, so by the reduced mass the stretch of a bond to one of its atoms is too low, by up to about half where that atom is much the lighter. Reactants and products are each at their lowest found, and apart, from runs that aren't among those timed here. Free molecules and solids were relaxed in rev-vdW-DF2 too, in cells and meshes of their own, and each method has one cutoff for them and the slab. Atoms count as bonded within 1.22 times the sum of their covalent radii plus 0.1 Å, and hollows of different stacking aren't told apart.", "search": "The learned potential PET-MAD began 18 scans and 40 guesses with the bonds half made, and refined the lowest, which it also tried at 24 other places. Another learned potential climbed from 32 copies of the lowest tops. DFT tried 3 of the lowest paths, and a lower one may exist. Moves between sites and conformers are taken to be faster than the step. One calculator jumped between all these structures, which is the likely cause of any warning on its trajectory's energy.", "known_errors": ["Against 15 barriers of small molecules on Ru, Rh, Ir and NiAl, derived from measurements (three are those of functionals that match molecular beams, one of them RPBE), the mean absolute error was 0.41 eV (46% of the mean size) in rev-vdW-DF2, 0.50 (55%) in r²SCAN+rVV10, 0.35 (39%) in optB88-vdW and 0.16 (18%) in RPBE. On average rev-vdW-DF2 put the 7 from the gas 0.56 eV (77%) too low, the 5 splittings on the surface 0.29 eV (31%) too low and the 3 recombinations 0.28 eV (22%) too high. In rev-vdW-DF2, 29 differences between them of over 0.2 eV (0.87 on average) were 58% off, and 86% had the right sign. So rev-vdW-DF2 missed our pass mark (0.2 eV and 25%, with differences under 50% off and 85% right in sign). RPBE met it. Trends between faces are barely tested. No measured case had a halogen, a precursor or a large ligand, or was on Mo or a silicide.", "A random 162 steps were searched again on PET-MAD alone, about three times as hard and from another seed. In rev-vdW-DF2 its top was over 0.1 eV lower (about 14% of a typical barrier) in 24, and that much higher in 11. Only 10 of the lower ones were converged saddles that lead to the products, and those were at most 0.5 eV lower.", "As a test of the program alone, VASP made r²SCAN+rVV10 single points on the same structures for 1099 steps of smaller fragments without spin. Its barriers differed from our DFT code's by a mean 0.004 eV (0.6% of their mean size), and by at most 0.03."], "outcome": "The top is a saddle that was converged on DFT's forces, with a negative curvature along its mode. DFT relaxations from its two sides gave the structures before and after it. Those could stop at 0.05 eV/Å, so either may be a shelf and no true minimum.", "top_above_the_reactants_eV": {"rev-vdW-DF2": 0.89, "r²SCAN+rVV10": 0.78, "optB88-vdW": 1.05, "RPBE": 1.29, "range": "0.51 eV, 51% of their mean size (0.27 eV without RPBE)"}, "top_above_the_free_molecule_eV": {"rev-vdW-DF2": -1.66, "r²SCAN+rVV10": -2.17, "optB88-vdW": -1.36, "RPBE": 0.31, "range": "2.48 eV, 180% of their mean size (0.81 eV without RPBE)", "signs": "differ, but only by RPBE's"}, "reaction_energy_eV": {"rev-vdW-DF2": 0.23, "r²SCAN+rVV10": 0.06, "optB88-vdW": 0.37, "RPBE": 0.63, "range": "0.57 eV, 177% of their mean size (0.31 eV without RPBE)", "signs": "agree"}, "rates": {"about": "By transition-state theory, at kT/h over the highest in free energy of the top and the two sides, with no tunnelling, diffusion or count of equivalent paths. Where two fragments meet, a constant is per site, and is to be multiplied by both coverages. The adsorbate's atoms vibrate harmonically on a rigid slab, with imaginary modes and those under 50 cm⁻¹ raised to that, which understates the entropy of what is loosely bound.", "°C": [200, 300, 400], "forward": {"rev-vdW-DF2_zero_point_change_to_the_top_eV": -0.2, "rev-vdW-DF2_prefactor_over_the_top_at_300_°C_per_s": "1.0e+13", "log10_rate_constant_per_s": {"rev-vdW-DF2": [5.6, 7.0, 8.0], "r²SCAN+rVV10": [6.8, 7.9, 8.8], "optB88-vdW": [3.9, 5.6, 6.8], "RPBE": [1.3, 3.5, 5.0], "range": [5.5, 4.4, 3.8], "range_without_RPBE": [2.9, 2.3, 2.0]}}, "backward": {"rev-vdW-DF2_zero_point_change_to_the_top_eV": -0.01, "rev-vdW-DF2_prefactor_over_the_top_at_300_°C_per_s": "8.5e+12", "log10_rate_constant_per_s": {"rev-vdW-DF2": [6.0, 7.3, 8.2], "r²SCAN+rVV10": [5.3, 6.7, 7.6], "optB88-vdW": [5.8, 7.1, 8.0], "RPBE": [6.0, 7.2, 8.1], "range": [0.7, 0.6, 0.6], "range_without_RPBE": [0.7, 0.6, 0.6]}}, "from_the_gas": {"about": "Of an ideal gas that is trapped at every collision, and then either leaves or takes this step, on 15 sites a nm².", "collisions_per_site_and_s_at_10_Pa": [9100.0, 8300.0, 7700.0], "log10_chance_per_collision": {"rev-vdW-DF2": [0.0, 0.0, 0.0], "r²SCAN+rVV10": [0.0, 0.0, 0.0], "optB88-vdW": [0.0, 0.0, 0.0], "RPBE": [-5.8, -5.4, -5.1], "range": [5.8, 5.4, 5.1], "range_without_RPBE": [0.0, 0.0, 0.0]}}}, "in_rev-vdW-DF2": {"apart": {"C6H6*": "C to 1 Rh (×6)", "cyclo[CCHCHCHCHCH]*": "C to 3 Rh; C to 1 Rh (×4); C to 2 Rh", "H*": "H to 2 Rh"}, "along_the_path": {"before": {"eV_against_the_top_on_the_structures_mesh": -0.42, "parting_C1–H2_Å": 1.11, "bonded": "C to 1 Rh (×5); C to 2 Rh"}, "top": {"eV_against_the_top_on_the_structures_mesh": 0.0, "parting_C1–H2_Å": 1.58, "bonded": "C to 3 Rh; H to 1 Rh; C to 1 Rh (×4); C to 2 Rh"}, "after": {"eV_against_the_top_on_the_structures_mesh": -0.52, "parting_C1–H2_Å": 2.81, "bonded": "C to 3 Rh; H to 3 Rh; C to 1 Rh (×4); C to 2 Rh"}}, "at_the_top": {"bonds_to_the_slab_Å": {"C1–Rh(s)": [2.01, 2.5, 2.51], "H2–Rh(s)": [1.63], "C3–Rh(s)": [2.3], "C5–Rh(s)": [2.09], "C7–Rh(s)": [2.44, 2.46], "C9–Rh(s)": [2.09], "C11–Rh(s)": [2.29]}, "own_bonds_Å": {"C1–C3": 1.44, "C3–C5": 1.46, "C5–C7": 1.44, "C7–C9": 1.44, "C1–C11": 1.44, "C9–C11": 1.46}, "bader_charge_e": -0.26, "bader_charges_e": {"C1": -0.14, "C3": -0.08, "C5": -0.08, "C7": -0.09, "C9": -0.08, "C11": -0.08}, "work_function_eV": {"clean": 5.15, "with_it": 4.34}, "d_band_centre_of_the_bonded_atoms_when_clean_eV": -1.76, "largest_move_of_a_slab_atom_Å": 0.16, "wavenumbers_cm-1": "815i 65 154 196 279 282 309 464 479 497 554 598 627 747 751 808 825 873 888 939 968 968 1086 1113 1202 1310 1330 1344 1369 1405 1802 2979 2982 3031 3033 3093", "structure_Å": "C1 0.00 0.00 0.73; H2 0.98 1.20 1.03; C3 -1.36 0.31 1.07; H4 -1.63 1.36 1.23; C5 -2.18 -0.69 1.74; H6 -3.00 -0.33 2.38; C7 -1.62 -2.00 2.00; H8 -2.16 -2.66 2.68; C9 -0.23 -2.27 1.75; H10 0.29 -3.00 2.38; C11 0.58 -1.27 1.07; H12 1.66 -1.32 1.23; Rh(s) -1.55 0.28 -1.22; Rh(s) 0.58 -1.46 -1.22; Rh(s) 0.95 1.17 -0.60; Rh(s) -3.04 -1.55 0.05; Rh(s) -0.91 -3.28 0.05"}}, "notes": ["No barrier was sought between the gas and its adsorbed state."], "run_times": ["a search for a fragment's poses with the learned potential PET-MAD (84 atoms): 617 s on 16 vCPUs (Intel Xeon).", "a search for a step's saddles with the learned potential PET-MAD (84 atoms): 1,062 s on 16 vCPUs (AMD EPYC).", "rev-vdW-DF2 search for a saddle and its ends in our DFT code, with the learned potential PET-MAD choosing the steps (84 atoms): 2,875 s on 16 vCPUs (Intel Xeon).", "rev-vdW-DF2 relaxation of a slab in our DFT code (72 atoms): 34 s on 16 vCPUs (AMD EPYC).", "rev-vdW-DF2 single point on a slab in our DFT code, with a search for lower electronic states, 3 runs (72 to 84 atoms): 25 to 363 s each on 16 vCPUs (AMD EPYC).", "r²SCAN+rVV10 single point on a slab in our DFT code, with a search for lower electronic states, 2 runs (72 to 84 atoms): 122 to 159 s each on 16 vCPUs (AMD EPYC).", "optB88-vdW single point on a slab in our DFT code, with a search for lower electronic states, 2 runs (72 to 84 atoms): 38 to 80 s each on 16 vCPUs (AMD EPYC, Intel Xeon).", "RPBE single point on a slab in our DFT code, with a search for lower electronic states, 2 runs (72 to 84 atoms): 29 to 55 s each on 16 vCPUs (AMD EPYC).", "searches for saddles and their ends with a learned potential, and not DFT (84 atoms): 22 s on one shared H100.", "rev-vdW-DF2 force constants of an adsorbate by finite differences in our DFT code, 2 runs (84 atoms): 1,765 to 2,105 s each on 16 vCPUs (Intel Xeon)."]}